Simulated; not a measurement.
{"film": "amorphous Ga–Zn oxide (Ga:Zn = 2:1)", "defect": "none", "method": "Plane-wave PAW DFT in VASP 6.6.1, with the potentials In_d, Ga_d_GW, Zn, O and H, at 450 eV, in a periodic amorphous cell of about 72 metal atoms, made self-consistent at the one k-point (¼, ¼, ¼). Each run begins with a rough one in PBEsol, which in a charged cell gives a BRMIX warning, as it starts from neutral atoms. Every run is a single point at a structure that r²SCAN relaxed in our DFT code, in a cell that a learned potential had quenched. r²SCAN and LAK are meta-GGAs, and HSE06 is a screened hybrid. A shift is a core electron's binding energy, as XPS sees it, less its element's mean in the perfect cell. An initial-state shift has no hole, and is that of the depth of r²SCAN's 1s level, for the metals too. A shift with the hole comes from the cost in total energy of taking an electron from one atom's O 1s, In 3d, Ga 2p or Zn 2p shell and out of the cell, while the valence electrons relax, without spin, and the atoms and the other core electrons are held. That cost less the 1s level's depth is set against its mean over eight O, or two atoms of that metal, drawn at random from the perfect cell, and the difference is added to the initial-state shift. So a cell's drawn atoms of one element have the same mean shift in every method, and the methods' agreement on the metals is partly by construction. The crystals were relaxed in r²SCAN in VASP, and then run likewise. In, Ga and Zn count as bonded to O within 2.65, 2.35 and 2.5 Å, and to H within 2.45, 2.2 and 2.25, and H to O within 1.3.", "film's_making": "The film is modelled by 8 cubic, periodic and stoichiometric cells of 168 atoms, with no surface and no hydrogen of their own. A learned potential cooled each from a melt, at 10 K/ps from 1,900 to 700 K, at no pressure. r²SCAN relaxed the cells to zero pressure, though a cube keeps a shear stress of about 1 GPa, and aged them: it put a vacancy (neutral, and +2) or a proton at each O, or a hydride beside each metal atom, relaxed, undid that and relaxed again, and kept any form that was over 0.04 eV lower with no O–O or metal–metal bond. A wider search can still find lower ones. A sputtered or ALD film isn't made so, and its structure may differ.", "known_errors": "An initial-state shift can have the wrong sign beside a defect: in our first 450 or so defects, r²SCAN's hole added 0.4 to 1.0 eV at a hydroxyl, and took 0.3 to 1.0 eV from a metal with trapped electrons, 0.2 ± 0.1 from a hydride's metal and 0.1 ± 0.2 from an O beside a vacancy. Beside a charged defect that was alone, with no free carriers, the shifts would be roughly 0.2 eV higher for each positive charge and lower for each negative one, which can be 100% of them, and that isn't added. The few drawn atoms leave the zero of the shifts with a hole unsure by about 0.04 eV, or 8% of a shift of 0.5 eV. In five defects' cells, a cutoff of 600 eV or four k-points moved r²SCAN's shifts by at most 0.01 eV, or 2% of their mean size. Between gases, such shifts were within about 5% of those of PySCF with all electrons, though each metal had only two or three gases. No larger cell was tried, and no second code has repeated a film.", "lab_check": "Against hydroxyls' measured O 1s shifts in eight crystalline hydroxides and oxyhydroxides, r²SCAN's were 14% (0.16 eV) off on average, mostly too small, which passes our bar of 25%. LAK's and HSE06's were 12% off. In amorphous InGaZnO₄, ZnGa₂O₄ and ZnAl₂O₄, seven separations of O 1s from a metal's line, less the same in that metal's own oxide, were 92% (0.23 eV) off in r²SCAN, which misses that bar, though the sources themselves scatter by 0.1 to 0.3 eV. The shifts of metal–metal bonds in GaSe and InSe had the right sign and were 33% too small, but are too few for a test. No shift at a vacancy or a hydride was checked.", "series": "XPS shifts: perfect cells of amorphous Ga–Zn oxide (Ga:Zn = 2:1)", "cell": {"name": "cell 1", "atoms": "Ga48 Zn24 O96", "side_Å": 12.83, "film's_density_g/cm³": 5.08}, "atoms": [{"line": "Ga 2p of atom 26", "neighbours": "O at 1.81, 1.84, 1.86 and 1.90 Å; nearest metal Zn at 2.83 Å", "initial-state_shift_in_r²SCAN_eV": -0.21, "shift_with_the_hole_eV": {"r²SCAN": -0.22, "LAK": -0.22, "HSE06": -0.21}}, {"line": "Ga 2p of atom 35", "neighbours": "O at 1.82, 1.85, 1.86 and 1.86 Å; nearest metal Zn at 2.93 Å", "initial-state_shift_in_r²SCAN_eV": -0.5, "shift_with_the_hole_eV": {"r²SCAN": -0.49, "LAK": -0.5, "HSE06": -0.5}}, {"line": "Zn 2p of atom 51", "neighbours": "O at 1.99, 2.02, 2.03, 2.16 and 2.16 Å; nearest metal Ga at 3.02 Å", "initial-state_shift_in_r²SCAN_eV": -0.08, "shift_with_the_hole_eV": {"r²SCAN": -0.05, "LAK": -0.04, "HSE06": -0.07}}, {"line": "Zn 2p of atom 68", "neighbours": "O at 1.92, 1.95, 2.07 and 2.09 Å; nearest metal Ga at 2.83 Å", "initial-state_shift_in_r²SCAN_eV": 0.14, "shift_with_the_hole_eV": {"r²SCAN": 0.11, "LAK": 0.1, "HSE06": 0.12}}, {"line": "O 1s of atom 74", "neighbours_(and_how_many_O_each_metal_has)": "Ga at 1.81 Å (4 O), Ga at 1.84 Å (4 O), Ga at 1.90 Å (5 O)", "initial-state_shift_in_r²SCAN_eV": 0.1, "shift_with_the_hole_eV": {"r²SCAN": 0.33, "LAK": 0.33, "HSE06": 0.35}}, {"line": "O 1s of atom 87", "neighbours_(and_how_many_O_each_metal_has)": "Ga at 1.84 Å (4 O), Ga at 1.86 Å (4 O), Zn at 1.91 Å (4 O)", "initial-state_shift_in_r²SCAN_eV": 0.24, "shift_with_the_hole_eV": {"r²SCAN": 0.31, "LAK": 0.31, "HSE06": 0.31}}, {"line": "O 1s of atom 88", "neighbours_(and_how_many_O_each_metal_has)": "Ga at 1.81 Å (4 O), Ga at 1.84 Å (4 O), Zn at 2.04 Å (4 O)", "initial-state_shift_in_r²SCAN_eV": 0.11, "shift_with_the_hole_eV": {"r²SCAN": 0.09, "LAK": 0.11, "HSE06": 0.1}}, {"line": "O 1s of atom 90", "neighbours_(and_how_many_O_each_metal_has)": "Ga at 1.86 Å (5 O), Ga at 1.90 Å (5 O), Zn at 2.00 Å (5 O)", "initial-state_shift_in_r²SCAN_eV": -0.65, "shift_with_the_hole_eV": {"r²SCAN": -0.77, "LAK": -0.77, "HSE06": -0.79}}, {"line": "O 1s of atom 91", "neighbours_(and_how_many_O_each_metal_has)": "Ga at 1.81 Å (4 O), Ga at 1.85 Å (4 O), Zn at 1.93 Å (4 O)", "initial-state_shift_in_r²SCAN_eV": 0.12, "shift_with_the_hole_eV": {"r²SCAN": 0.25, "LAK": 0.23, "HSE06": 0.25}}, {"line": "O 1s of atom 94", "neighbours_(and_how_many_O_each_metal_has)": "Ga at 1.90 Å (4 O), Ga at 1.93 Å (5 O), Zn at 2.05 Å (6 O), Zn at 2.12 Å (4 O)", "initial-state_shift_in_r²SCAN_eV": -0.15, "shift_with_the_hole_eV": {"r²SCAN": -0.24, "LAK": -0.25, "HSE06": -0.26}}, {"line": "O 1s of atom 117", "neighbours_(and_how_many_O_each_metal_has)": "Ga at 1.86 Å (4 O), Zn at 1.99 Å (4 O), Zn at 2.00 Å (4 O), Zn at 2.09 Å (4 O)", "initial-state_shift_in_r²SCAN_eV": 0.16, "shift_with_the_hole_eV": {"r²SCAN": 0.01, "LAK": -0.01, "HSE06": 0.0}}, {"line": "O 1s of atom 158", "neighbours_(and_how_many_O_each_metal_has)": "Ga at 1.80 Å (4 O), Zn at 1.88 Å (4 O), Ga at 2.02 Å (5 O)", "initial-state_shift_in_r²SCAN_eV": -0.05, "shift_with_the_hole_eV": {"r²SCAN": -0.1, "LAK": -0.08, "HSE06": -0.1}}], "initial-state_shifts_of_all_its_atoms_in_r²SCAN_eV": {"Ga": {"atoms": 48, "standard_deviation": 0.27, "least": -0.5, "most": 0.75, "mean_by_neighbours,_where_three_or_more_have_them": {"the 37 with 4 O": 0.02, "the 11 with 5 O": -0.07}}, "Zn": {"atoms": 24, "standard_deviation": 0.28, "least": -0.49, "most": 0.55, "mean_by_neighbours,_where_three_or_more_have_them": {"the 18 with 4 O": -0.05, "the 4 with 5 O": 0.08}}, "O": {"atoms": 96, "standard_deviation": 0.41, "least": -0.83, "most": 0.99, "mean_by_neighbours,_where_three_or_more_have_them": {"the 42 with Ga2Zn": -0.04, "the 12 with Ga2Zn2": 0.1, "the 25 with Ga3": 0.28, "the 11 with GaZn2": -0.5, "the 4 with GaZn3": -0.11}}}, "mean_binding_energy_of_O_1s_less_a_metal_line's,_less_the_same_in_its_crystalline_oxide_eV": {"Ga 2p, against β-Ga₂O₃": {"r²SCAN": -0.11, "LAK": -0.07, "HSE06": -0.12}, "Zn 2p, against ZnO": {"r²SCAN": -0.08, "LAK": -0.07, "HSE06": -0.06}}, "mean_seconds_for_one_hole_on_16_vCPUs,_with_the_last_two_starting_from_r²SCAN's_orbitals": {"the start in PBEsol": 238, "r²SCAN": 287, "LAK": 313, "HSE06": 2515}, "run_times": ["r²SCAN ground state, with core levels and field gradients, in VASP (168 atoms): 550 s on 16 vCPUs (Intel Xeon).", "single points with a core hole in r²SCAN, then LAK, then HSE06, in VASP, 12 runs (168 atoms): 2,227 to 4,688 s each on 16 vCPUs (AMD EPYC, Intel Xeon).", "LAK ground state, with core levels and field gradients, in VASP (168 atoms): 611 s on 16 vCPUs (Intel Xeon).", "HSE06 ground state, with core levels and field gradients, in VASP (168 atoms): 2,586 s on 16 vCPUs (Intel Xeon)."]}